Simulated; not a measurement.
{"formula": "Sr2CaMg6", "space_group": "P6/mmm", "property": "orbital make-up of the electronic states", "method": {"name": "r²SCAN, with Löwdin's projections of the states", "program": "our DFT code", "known_error": "In our tests on 61 crystals, our DFT code and VASP agreed within 0.05 eV on a centre and 1 point on a share nine times in ten, but another choice of orbitals often changes a share by 10 to 60% of itself, and typically moves a centre by 0.1 eV, or by 0.3 for an early metal's d and 0.7 for a metal's p."}, "notes": ["Our DFT code projects the states on free atoms' orbitals, made orthogonal by Löwdin's method, and our own script averages over energy, so counts and shares are approximate.", "Densities of states are of both spins, and are converged to about 5%, except beside narrow peaks and in dips. Those at the Fermi level are averaged over about 0.1 eV, so beside a steep edge they take in its tail.", "The empty d shells of Sr and Ca are projected on for the shares, and not for the counts.", "The d shells of Sr and Ca are wide enough to take in part of the neighbours' states, so their weight at the Fermi level can be too high."], "caution": "Some of these results are doubtful; see the notes after them.", "structure": {"cell": {"a": 9.381, "c": 3.716}, "sites": [["Sr", "2c", "1/3", "2/3", 0], ["Ca", "1a", 0, 0, 0], ["Mg", "6k", 0.3288, 0, 0.5]], "relaxed_in": "r²SCAN", "starting_structure": "a calculated one from the Alexandria database"}, "values": {"states_at_the_fermi_level_per_eV_per_atom": 0.81, "mean_states_per_eV_per_atom_in_ranges_from_the_fermi_level": {"−1.5 to 0 eV": 0.57, "−0.3 to 0 eV": 0.77, "0 to 0.3 eV": 0.74, "0 to 1.5 eV": 0.65}, "shares_at_the_fermi_level_percent": {"Sr 4d": 39, "Ca 3d": 12, "the rest": 49}, "states_at_the_fermi_level_per_eV_per_atom_of_its_element": {"Sr 4d": 1.43, "Ca 3d": 0.88}}, "ground_state": {"method": "r²SCAN", "program": "our DFT code", "energy_above_hull_meV_per_atom": 111, "magnetic_order": "none"}, "notes_on_the_results": {"notes": ["This analysis names no shell of its elements.", "Within 1.5 eV of the Fermi level the density of states, per eV and atom and averaged over about 0.1 eV, is highest (0.81) at the Fermi level. Within 1.5 eV of the Fermi level it is lowest (0.40) at the lower end of that range.", "The rest of the states lies in shells that aren't named, such as most elements' outer s, or in no orbital, as between the atoms. At the Fermi level it is so large that the named shells are a poor description. Most metals' empty p shells aren't projected on, so their neighbours' counts and shares take in part of that weight."]}, "run_times": {"this_property": ["Our DFT code, r²SCAN single point with density of states (9 atoms, 250 k-points, 1,152-point k-mesh for the density of states): 19 s on 16 vCPUs (Intel Xeon)."]}}